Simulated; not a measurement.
{"formula": "Cs3Pm3PaS8", "space_group": "R-3m", "property": "refractive index and optical absorption", "method": {"name": "r²SCAN+rVV10 by independent particles, moved to HSE06's gap, without excitons, local fields, phonons or spin–orbit coupling", "program": "our DFT code", "known_error": "We have no test on magnets or with 4f electrons held in the core, and in our tests on 54 other crystals with direct gaps over 1.2 eV, it missed the refractive index measured below the gap by 3% on average."}, "notes": ["Spin–orbit coupling, which is left out, splits a partly filled f shell, and may change the gap and this spectrum markedly.", "The onsets share the error of HSE06's gap. We have no test on such magnets, and in our tests on four magnetic dioxides of actinides HSE06 missed the measured gap by 0.3 eV on average.", "The remaining notes are on the crystal's structure and ground state.", "Few compounds of Pa have been made, so a missing competing phase is likelier than usual.", "Pm is calculated as trivalent, with its 4f electrons held in the core, so their moment and levels are left out. Its PAW file is pslibrary's, regenerated with an added f projector that was set by agreement with VASP.", "A partly filled 5f shell has several states in r²SCAN, and a calculation can end in one that is up to 0.1 eV per atom above the lowest, with another gap and another ranking of the magnetic orders.", "r²SCAN puts the filled 5f levels of protactinium too high and the empty ones too low, so the real gap may be much wider than r²SCAN's.", "The ground state's values with spin–orbit coupling are our DFT code's without it, plus the changes that VASP finds in r²SCAN, since our DFT code can't add it with our PAW files that hold 4f electrons in the core.", "r²SCAN+rVV10 can choose the wrong magnetic order, or give one to a crystal that really has none."], "caution": "Some of these results are doubtful; see the notes after them.", "values": {"refractive_index_at_long_wavelengths": 2.09, "electronic_permittivity": 4.38, "refractive_index_at_589_nm": 2.17, "refractive_index_at_589_nm_by_polarisation": {"across c": 2.23, "along c": 2.05}, "birefringence_at_long_wavelengths": 0.114, "birefringence_at_589_nm": 0.181, "abbe_number": null, "onset_of_direct_absorption_at_1_per_μm_eV": 1.98, "onset_above_band_gap_eV": 0.34, "onset_of_direct_absorption_at_10_per_μm_eV": 4.49, "direct_absorption_at_589_nm_per_μm": 3.5, "efficiency_of_an_ideal_solar_cell_0.5_μm_thick_by_direct_absorption_percent": 15.9}, "structure": {"cell": {"a": 8.27, "c": 24.435}, "sites": [["Cs", "9d", 0.5, 0, 0.5], ["Pm", "9e", 0.5, 0, 0], ["Pa", "3a", 0, 0, 0], ["S", "6c", 0, 0, 0.2716], ["S", "18h", 0.162, 0.838, 0.0605]], "relaxed_in": "r²SCAN+rVV10", "starting_structure": "a calculated one from the Alexandria database"}, "ground_state": {"method": "r²SCAN+rVV10", "program": "our DFT code", "energy_above_hull_meV_per_atom": 8, "magnetic_order_without_4f_moments": "ferromagnetic", "kind_of_order_is_decided_in_this_method": false}, "notes_on_the_results": {"notes": ["Every transition is moved up by 1.30 eV, which makes the least direct gap 1.64 eV, as in HSE06. That is also its band gap.", "The transition across r²SCAN+rVV10's least direct gap, at Γ, is weak: its Kane energy 2|p|²/m is 0.01 eV, as a mean over polarisations (0.00 across c and 0.03 along c). The first transition at that point whose mean Kane energy is 1 eV or more lies 2.69 eV higher.", "Direct absorption that is under 1 per μm, but can still matter in a thick piece, begins at the least direct gap of 1.64 eV.", "Some polarisation reaches 1 per μm at 1.97 eV, but from 2.74 to 2.92 eV none does, and only at 3.02 eV do they all. By axis, it is first reached at 1.97 eV across c and 3.02 eV along c. In between, the strongest absorption falls back to 0.23 per μm, at 2.86 eV.", "Up to 9 eV, the mean ε₂, smoothed by 0.1 eV, has peaks of 0.38 at 2.1 eV, 0.22 at 3.1 eV, 5.5 at 5.2 eV and 7.4 at 7.9 eV.", "Light of 589 nm lies above the direct gap, so the index there is the real part of a complex one, which we haven't tested and which can change fast with the wavelength. The mean index doesn't rise from 656 nm to 486, where it is 2.20 and 2.17, so it has no Abbe number.", "Sunlight (AM1.5G) offers 24.5 mA/cm² above the band gap of 1.64 eV, of which a film 500 nm thick on a mirror, with no reflection at its front, absorbs 13.1. With only the radiative loss of a perfect absorber with that gap, a film's efficiency would be 15.9%. That is as uncertain as the absorption near the edge.", "The shift exceeds the gap that it corrects, so the strength of the absorption near the edge is uncertain. Where that absorption is strong, the index is uncertain too, even at long wavelengths. In a magnet one shift for all transitions is crude, and those within an ion's own shell, which colour many such crystals, are missing. With Pa, spin–orbit coupling could lower the edge by anything from almost nothing to about 1.2 eV, and no value from this spectrum is corrected for that. If p, d or f levels of Pa form a band edge, spin–orbit coupling mixes them, which can brighten a weak or forbidden transition, though not one that parity forbids, and can shrink the spread between polarisations. The 4f electrons of Pm are held in the core, so every transition from or to them is missing, and the real crystal can absorb light below these onsets. r²SCAN+rVV10 misplaces the f levels of Pa, so the transitions from or to them are unreliable.", "A weaker band lies below the main absorption, and the onset at 1 per μm may be either's.", "The remaining notes are on the crystal's structure and ground state.", "The ground state's moments on protactinium are the spins alone, without the orbital moments that spin–orbit coupling brings. The real moments on protactinium, and their order, may be quite different, or they may vanish.", "The magnetic order is undecided, since the lowest states are too close to rank with confidence. The spins lie 8.3 Å or more apart and hardly couple, so they would be paramagnetic at all but the lowest temperatures.", "The gap depends on the order: in r²SCAN+rVV10 and on the same k-points, another state, with opposed spins and no net moment, has a gap that is 0.06 eV wider.", "The ground state's band edges weren't searched for again with spin–orbit coupling, so its gap with that may be too wide."]}, "run_times": {"this_property": ["Our DFT code, HSE06 single point with band energies, 2 runs (15 atoms, 16 k-points, bands at 4 k-points, spin-polarised): 4.7 to 5.7 min each on 16 vCPUs (Intel Xeon).", "Our DFT code, PBEsol+U single point, 6 runs (15 atoms, 9 k-points, spin-polarised): 34 s to 4.2 min each on 4 vCPUs (Intel Xeon), summing to 14 min.", "Our DFT code, PBEsol+U search for the lowest filling of the orbitals (15 atoms, 9 k-points, spin-polarised, light settings): 27 s on 4 vCPUs (Intel Xeon).", "Our DFT code, r²SCAN+rVV10 single point with independent-particle optics, 2 runs (15 atoms, 108 k-points, spin-polarised): 35 s (1 k-point for the optics, 47 empty bands) and 7.0 min (111 empty bands, k·p interpolation between the k-points) on 16 vCPUs (AMD EPYC).", "Together these used 5.8 vCPU-hours."]}}